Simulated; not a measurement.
{"formula": "CaLaCuS3", "space_group": "Pnma", "property": "elastic stiffness", "method": {"name": "r²SCAN, from the stresses under strains of about 1% with the atoms relaxed, at 0 K", "program": "dft", "known_error": "In our tests of r²SCAN on semiconductors and insulators without moments, the bulk modulus was typically 6% from the measured one (167 crystals), and the shear modulus 4%, mostly too high (57)."}, "notes": ["The constants are the independent ones, in Voigt's notation, with x along a and y in the plane of a and b.", "The first three moduli are a polycrystal's, as Hill's means of Reuss's and Voigt's bounds, and they give the sound speeds and the Debye temperature. The hydrostatic bulk modulus is a single crystal's, in the limit of zero pressure. The minimum conductivity is Cahill's estimate of what vibrations alone would carry in the same solid fully disordered, at high temperature, and isn't the crystal's.", "An elastically stable crystal can still have unstable vibrations.", "The remaining notes are on the crystal's structure and ground state.", "r²SCAN puts Cu's and Ag's filled d levels too high, so such a compound's gap is typically 0.6 to 1.1 eV too narrow, and can close."], "structure": {"cell": {"a": 11.117, "b": 4.007, "c": 11.462}, "sites": [["Ca", "4c", 0.1759, 0.25, 0.0106], ["La", "4c", 0.0128, 0.25, 0.6831], ["Cu", "4c", 0.2543, 0.25, 0.287], ["S", "4c", 0.1202, 0.25, 0.4421], ["S", "4c", 0.2807, 0.25, 0.6883], ["S", "4c", 0.4446, 0.25, 0.3673]], "relaxed_in": "r²SCAN", "starting_structure": "a calculated one from the Open Quantum Materials Database"}, "values": {"bulk_modulus_GPa": 69.7, "shear_modulus_GPa": 35.2, "young_modulus_GPa": 90.4, "poisson_ratio": 0.28, "elastically_stable": true, "elastic_constants_GPa": {"C11": 129, "C12": 29.9, "C13": 53.0, "C22": 128, "C23": 44.8, "C33": 116, "C44": 33.1, "C55": 45.8, "C66": 22.6}, "density_g_per_cm3": 4.41, "hydrostatic_bulk_modulus_GPa": 69.6, "bulk_modulus_bounds_GPa": [69.6, 69.7], "shear_modulus_bounds_GPa": [33.9, 36.6], "universal_anisotropy_index": 0.41, "bulk_over_shear_modulus": 1.98, "young_moduli_along_x_y_z_GPa": [104, 110, 85.0], "linear_compressibilities_along_x_y_z_per_TPa": [4.73, 5.15, 4.49], "longitudinal_sound_speed_km_per_s": 5.14, "transverse_sound_speed_km_per_s": 2.83, "mean_sound_speed_km_per_s": 3.15, "debye_temperature_K": 339, "minimum_lattice_thermal_conductivity_W_per_m_K": 0.78}, "ground_state": {"method": "r²SCAN", "program": "dft", "energy_above_hull_meV_per_atom": 25, "magnetic_order": "none"}, "run_times": {"this_property": ["r²SCAN relaxation in a fixed cell for the elastic constants, 7 runs (24 atoms, 40 k-points): from 18 s to 32 s (both of those: 4 steps) on 16 vCPUs (AMD EPYC), summing to 3.0 min."]}}